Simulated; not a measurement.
{"material": "amorphous Sb₁₉Se₄₇S₃₄", "nominal_atomic_percent": {"S": 34.0, "Sb": 19.0, "Se": 47.0}, "how_its_cells_were_made": "A learned potential (a NEP) cooled 6 melts of about 100 atoms (starting temperature 1200 K) at 0.7 K/ps, under 0.3 GPa, and another, PET-MAD, annealed them. VASP, in r²SCAN+rVV10 without spin, then relaxed each glass's atoms and volume at 0 K. The melts were cooled under a load, which was chosen to bring six trial glasses near their measured densities. So fast a quench leaves more disorder than a real glass has, and the composition may really crystallise or unmix.", "cells": 6, "density": {"method": "The volume that VASP's r²SCAN+rVV10 gave after the learned potential's quench.", "known_error": "It was about 4% under the measured density in 32 chalcogenide glasses and films.", "g_per_cm3": 4.07}, "thermal_conductivity": {"method": "Calculated by the harmonic theory of Allen and Feldman, in r²SCAN+rVV10 without spin, by our plane-wave PAW DFT code. That relaxed each cell's atoms again at its volume, to 0.003 eV/Å, and found its force constants by perturbation theory, at 300 eV and Γ. They were interpolated to 4×4×4 wavevectors, with the long-ranged forces of the Born charges. Those forces are left out in cells 2, 3, 4 and 5, where the filled and empty levels at that k-point, which may be a defect's, lie within 0.5 eV, and the levels there are smeared by 0.05 eV. A mode's diffusivity sums its couplings to the others by the heat flux, and we gave that sum's delta function a Gaussian's standard deviation of 0.39 to 0.43 meV, which is four spacings of the lower half of the modes. The modes have Bose–Einstein statistics, and the structure is frozen at every temperature. Anharmonicity, the long free paths of sound waves, any electrons' heat and a film's interfaces are left out.", "known_error": "It usually reads low, and it failed its check on changes. For about 35 chalcogenide glasses and films at room temperature, it gave a median of about 0.75 of the measured value, and 0.6 to 1.15 for eight in ten. Most bulk selenides read about 0.7, as did Ge₂Sb₂Te₅, the best-measured film, while one laboratory's films and two Te-rich glasses mostly read high. It followed the changes among bulk Ge–Ga–Se glasses, but among like tellurides it did worse than assuming none. Other temperatures are unchecked, and many such glasses soften or crystallise below 600 K.", "numerical_tests": "In tests on about ten chalcogenide cells, another k-point moved the value at 300 K by up to 4%, and the recommended 500 eV by about 1% at most. Leaving out the Born charges' forces lowered it by 2 to 6%. VASP's force constants, with our own sum, gave 7% more in one cell. Twice the atoms moved GeSe₂'s by −1 ± 3%.", "cautions": ["Some of these results are doubtful; see the notes after them."], "at_300_k_w_per_m_k": 0.14, "its_standard_error_over_the_cells": 0.003, "by_cell_at_300_k_w_per_m_k": {"1": 0.142, "2": 0.145, "3": 0.13, "4": 0.145, "5": 0.133, "6": 0.144}, "thermal_diffusivity_at_300_k_mm2_per_s": 0.105, "by_temperature_w_per_m_k": {"100 K": 0.129, "150 K": 0.135, "200 K": 0.138, "250 K": 0.139, "300 K": 0.14, "400 K": 0.141, "500 K": 0.141, "600 K": 0.141}, "notes_on_the_results": {"cautions": ["In cells 1, 3 and 4, some interpolated modes away from Γ are imaginary, and are left out."]}}, "minimum_thermal_conductivity": {"method": "Cahill and Pohl's formula, for comparison, with the speeds of sound from Voigt's averages of VASP's r²SCAN+rVV10 elastic constants. For those a learned potential proposed how the ions follow a strain.", "known_error": "It reads high. For about 35 chalcogenides, the value at 300 K was a median 1.3 times the measured one, and 1.1 to 2.1 for eight in ten. Such cells' Young's moduli average about 14% under the measured ones, so the speeds are probably a little low.", "longitudinal_and_transverse_speeds_km_per_s": [2.26, 1.21], "at_300_k_w_per_m_k": 0.27, "at_high_temperature_w_per_m_k": 0.28}, "thermodynamics": {"method": "Our harmonic sums over the same r²SCAN+rVV10 modes of our DFT code, at constant volume.", "known_error": "They weren't checked against measurements. They leave out anharmonicity, expansion, the glass transition and the configurational entropy.", "heat_capacity_j_per_g_k": {"100 K": 0.236, "150 K": 0.282, "200 K": 0.306, "250 K": 0.32, "300 K": 0.328, "400 K": 0.338, "500 K": 0.342, "600 K": 0.345}, "vibrational_entropy_at_300_k_j_per_k_and_mole_of_atoms": 40.6, "zero_point_energy_mev_per_atom": 28.9}, "vibrations": {"method": "Our sums over the same harmonic r²SCAN+rVV10 modes and Allen–Feldman diffusivities of our DFT code, with the cells pooled. A participation ratio is 1 where all atoms share a mode's energy equally.", "known_error": "They weren't checked against measurements. In four cells of various glasses, VASP's wavenumbers agreed within about 5 cm⁻¹ (root mean square). So small a cell describes the lowest band poorly, and overstates a localised mode's participation ratio.", "columns": ["per cent of the modes", "their mean diffusivity in mm²/s", "per cent of the conductivity at 300 K", "their mean participation ratio at Γ", "per cent of the infrared intensity at Γ, by the Born charges of cells 1 and 6"], "by_wavenumber_per_cm": {"0 to 50": [16.9, 0.289, 49.8, 0.42, 4.0], "50 to 100": [24.4, 0.139, 34.3, 0.39, 10.8], "100 to 150": [16.2, 0.063, 10.0, 0.26, 13.9], "150 to 200": [11.5, 0.027, 3.0, 0.12, 21.4], "200 to 250": [9.7, 0.016, 1.4, 0.07, 17.5], "250 to 300": [7.4, 0.014, 0.9, 0.06, 13.9], "300 to 350": [7.1, 0.009, 0.6, 0.04, 14.0], "350 to 400": [4.4, 0.002, 0.1, 0.03, 2.2], "400 to 450": [1.2, 0.0, 0.0, 0.02, 0.7], "450 to 500": [0.8, 0.0, 0.0, 0.02, 1.1], "500 to 550": [0.2, 0.0, 0.0, 0.02, 0.6], "550 to 600": [0.1, 0.0, 0.0, 0.02, 0.0]}}, "run_times": ["r²SCAN+rVV10 relaxation, perturbation theory with a field and Allen–Feldman sums in our DFT code, 2 runs (97 to 103 atoms): 748 to 1,155 s each on 16 vCPUs (AMD EPYC).", "r²SCAN+rVV10 relaxation, perturbation theory and Allen–Feldman sums in our DFT code, 4 runs (97 to 103 atoms): 667 to 902 s each on 16 vCPUs (AMD EPYC)."]}